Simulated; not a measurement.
{"formula": "Ga7AlAs8", "space_group": "F-43m", "property": "point defect", "of": {"defect": "interstitial H"}, "method": {"name": "DD-RSH-CAM supercell at one k-point, with the atoms relaxed from where r²SCAN left them after a search in PBEsol, and corrected for its size, with r²SCAN's changes of energy in a larger supercell of 128 atoms", "program": "VASP 6.6.1, with our DFT code for the band gap and the permittivities, and pydefect 0.10.1 for the correction", "known_error": "Hydrogen's levels were 0.13 eV from measured ones on average in eight semiconductors; those tests had no larger supercell and no relaxation in the hybrid."}, "notes": ["VASP then relaxed the perfect cell and three of the defect's structures in DD-RSH-CAM, on the same lattice. The perfect cell's atoms moved by up to 0.01 Å, which gained 0.01 eV, and the defect's structures were given the same moves beforehand. The valence-band top is the perfect cell's highest level, moved by r²SCAN's step from its k-point to the true top, and the gap of 1.6 eV is DD-RSH-CAM's by our DFT code. DD-RSH-CAM's share of exact exchange falls from 100% at short range to 9% at long range, which is the inverse of the crystal's electronic permittivity, and is half way between at 0.4 Å.", "Only its likeliest places were calculated, so a lower one may have been missed. Only the nearest neighbours are listed, so longer bonds may be left out."], "values": {"host_band_gap_eV": 1.64, "stable_charges": [1, -1], "transition_levels": [{"charges": "+1/-1", "above_valence_band_eV": 0.91, "below_conduction_band_eV": 0.73}]}, "structure": {"cell": {"a": 11.337}, "sites": [["Ga", "4a", 0, 0, 0], ["Ga", "24g", 0.0002, 0.25, 0.25], ["Al", "4b", 0.5, 0.5, 0.5], ["As", "16e", 0.3751, 0.3751, 0.3751], ["As", "16e", 0.875, 0.875, 0.875]], "relaxed_in": "r²SCAN", "starting_structure": "an ordered model of a disordered alloy, made by putting other elements into a structure from the Materials Project or the Crystallography Open Database and relaxing it with the learned potential PET-OMat"}, "ground_state": {"method": "r²SCAN", "program": "our DFT code", "energy_above_hull_meV_per_atom": 1, "magnetic_order": "none"}, "notes_on_the_results": {"notes": ["Charges from +1 to −1 were calculated, in a supercell of 64 atoms whose images lie 11.3 Å apart. There, at one mean-value k-point, away from Γ, VASP relaxed 20 defect structures with PBEsol, and then, with r²SCAN, the best at each charge that the defect held. A relaxation stops, often at its first step in the second functional, once it is predicted to gain under 4 meV more in the first or 8 meV in the second, and that gain is counted. One that runs out of steps may have up to 50 meV left. The size correction (after Kumagai and Oba) uses a static permittivity of 13.1.", "With r²SCAN, VASP also relaxed the states that are stable or nearly so in a larger supercell, of 128 atoms whose images lie 16.0 Å apart, and corrected them likewise. That changed their energies by +0.04 eV at +1, +0.14 eV at 0 and +0.11 eV at −1. DD-RSH-CAM wasn't run in that cell, and its energies at those charges are given the same changes.", "As the Fermi level rises through the gap, the defect's charge goes from +1 to −1. (+1/−1) lies 0.91 eV above the valence-band top and 0.73 eV below the conduction-band bottom. It takes more than one electron at once (negative U), and there the charge 0 lies 0.71 eV higher.", "Counting from the valence-band top, the study from r²SCAN's energies, in HSE06's gap of 1.5 eV, has (+1/−1) at 0.78 eV. That puts (+1/−1) 0.68 eV below HSE06's conduction-band bottom.", "At a charge of +1, it has 1 As at 1.52 Å. At a charge of −1, it has 1 Al at 1.69 Å.", "The defect's own relaxation in DD-RSH-CAM gained 0.02 eV at +1, 0.02 eV at 0 and 0.01 eV at −1.", "From H₂ gas at 1000 K and 1 bar, whatever else that would form, H⁺ costs 1.35 eV with the Fermi level at the valence-band top.", "The remaining notes are on the crystal's structure and ground state.", "At its size, the gap in r²SCAN is typically 20 to 40% too narrow, by our tests, and can be under half the real one."]}, "run_times": {"this_property": ["Our DFT code, r²SCAN DFPT permittivity and Born charges with their ground state (16 atoms, 4×4×4 k-mesh, 7×7×7 k-mesh for the density and further k-points of its own for the field's response): 45 s on 16 vCPUs (AMD EPYC).", "Our DFT code, RPA@r²SCAN dielectric matrix at one q-point with its ground state (16 atoms, 1 k-point, 1,520 empty bands, 150 eV screening cutoff): 27 s on 16 vCPUs (AMD EPYC).", "Our DFT code, DD-RSH-CAM single point (16 atoms, 4×4×4 k-mesh): 66 s on 16 vCPUs (AMD EPYC).", "Our DFT code, r²SCAN single point (16 atoms, 3×3×3 k-mesh): 10 s on 4 vCPUs (AMD EPYC).", "Our DFT code, HSE06 single point (16 atoms, 4×4×4 k-mesh): 46 s on 16 vCPUs (AMD EPYC).", "Our DFT code, r²SCAN single point with band energies (16 atoms, 4×4×4 k-mesh, bands at 4 k-points): 15 s on 4 vCPUs (AMD EPYC).", "Our DFT code, r²SCAN DFPT Γ-point phonons, permittivity and Born charges with their ground state (16 atoms, 4×4×4 k-mesh, 7×7×7 k-mesh for the density and further k-points of its own for the field's response): 89 s on 16 vCPUs (AMD EPYC).", "pydefect, finite-size charge corrections, 24 runs: 2 to 3 s each on 4 vCPUs, summing to 54 s.", "Its runs, timed or not, include those on the perfect crystal, and the semilocal search for the defect's structures."]}}